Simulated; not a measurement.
{"formula": "MgHgTe2", "space_group": "P-4m2", "property": "band gap", "method": {"name": "HSE06, without phonons or spin–orbit coupling, but for the values that name the coupling", "program": "dft", "known_error": "In our tests on 150 semiconductors to which it gave 1 to 4 eV, HSE06 missed the measured gap by 0.3 eV on average, and was up to about 1 eV too narrow in ionic ones."}, "notes": ["The change that spin–orbit coupling makes to the gap is from HSE06 made self-consistent with it.", "In our tests on 16 gaps under 4 eV, HSE06 with the coupling was 0.2 eV narrower than measured on average, and it can be 1 eV narrower in an ionic crystal."], "values": {"band_gap_eV": 1.41, "gap_type": "direct", "valence_top_at": "Γ", "conduction_bottom_at": "Γ", "least_direct_gap_eV": 1.41, "band_gap_with_spin_orbit_eV": 1.13, "least_direct_gap_with_spin_orbit_eV": 1.13}, "structure": {"cell": {"a": 4.606, "c": 6.416}, "sites": [["Mg", "1a", 0, 0, 0], ["Hg", "1c", 0.5, 0.5, 0.5], ["Te", "2g", 0, 0.5, 0.2432]], "relaxed_in": "r²SCAN+rVV10", "starting_structure": "a calculated one from the Open Quantum Materials Database"}, "ground_state": {"method": "r²SCAN+rVV10", "program": "dft", "energy_above_hull_meV_per_atom": 15, "band_gap_eV": 1.01, "band_gap_with_spin_orbit_eV": 0.78, "magnetic_order": "none"}, "run_times": {"this_property": ["HSE06 single point with band energies (4 atoms, 108 k-points, bands at 1 k-point): 15 s on 16 vCPUs (AMD EPYC).", "HSE06 single point (4 atoms, 32 k-points): 8 s on 16 vCPUs (AMD EPYC).", "HSE06+SOC single point (4 atoms, 32 k-points): 21 s on 16 vCPUs (AMD EPYC).", "Together these used 12 vCPU-minutes."]}}